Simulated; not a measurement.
{"material": "amorphous Sb₂₄Ge₁₄Te₆₂", "family": "selector and phase-change alloys", "design": {"base": "Te", "second": "Sb", "second_percent": 24, "third": "Ge", "third_percent": 14, "fourth": null, "fourth_percent": 0}, "nominal_atomic_percent": {"Ge": 14.0, "Sb": 24.0, "Te": 62.0}, "method": "One cell of this glass, which learned potentials quenched from the melt and DFT then relaxed. One cell's values scatter about the glass's. The melts were cooled under a load, which was chosen to bring six trial glasses near their measured densities. So fast a quench leaves more disorder than a real glass has, and the composition may really crystallise or unmix. VASP then calculated the cells in r²SCAN+rVV10 at one k-point, without spin. A cell counts as relaxed if no force is over 0.15 eV/Å. A learned potential proposes how the ions follow a strain or a field, and directions in which it slides are pinned. That can leave one cell's modulus a fifth too high. The moduli are Voigt's averages, an upper bound. Neighbours are counted within 0.4 Å of the sum of their covalent radii but not across four-membered rings, and their means are over the atoms. The mean bond length averages each kind of bond's median. The formation energy is from the elements' crystals and molecules, whose runs had their own cutoff and k-meshes, with no correction. The electrons' responses are plain r²SCAN's. The spectrum is of independent electrons on a finer mesh, with the empty bands raised by HSE06's shift. Tauc's line is fitted where α is 100,000 to 400,000 per cm. The index is at 1550 nm, from that spectrum alone. The index leaves out the defects' absorption, below the Tauc gap or under 0.25 eV in r²SCAN. A nearly gapless cell's index can be a fifth from the others'.", "check_against_measurements": {"summary": "Against measurements on chalcogenide films and glasses, this method's mean error, and its root-mean-square error in a change, were: density 3% low and 4% (32 cases, and 1 with no value); Young's modulus 14% low and 20% (32 cases); index 7% high and 11% (18 cases); dielectric constant κ 4% high and 24% (8 cases, and 2 with no value); Tauc gap 22% low and 29% (27 cases). Over amorphous materials of all sorts, they were 1% high and 2% for 50 bond lengths, and 1% high and 13% for 53 coordination numbers. Between like materials the Tauc gap did no better than predicting no change. There were too few cases to judge dielectric constant κ. No formation energy or thermal conductivity was compared.", "properties": {"density": {"bar": "met", "least_change_taken_as_resolved": "10%"}, "Young's modulus": {"bar": "missed, with an error in a change of 20%, against a bar of 13% and 44% for predicting no change", "least_change_taken_as_resolved": "22%"}, "refractive index": {"bar": "missed, with an error in a change of 11%, against a bar of 3.5% and 22% for predicting no change", "least_change_taken_as_resolved": "13%"}, "mean bond length": {"bar": "missed, with an error in a change of 2.7% among films, against a bar of 2% and 22% for predicting no change", "least_change_taken_as_resolved": "4%"}, "mean coordination number": {"bar": "missed, with an error in a change of 13% (15% among films), against a bar of 10% and 69% for predicting no change", "least_change_taken_as_resolved": "17%"}}, "failed": {"Tauc gap, between like materials": "an error in a change of 29%, against a bar of 9% and 24% for predicting no change"}}, "atoms_in_the_cell": {"Ge": 14, "Sb": 24, "Te": 62}, "density_g_per_cm3": 5.776, "youngs_modulus_gpa": 23.681, "mean_coordination": 2.64, "mean_bond_length_angstrom": 2.841, "formation_energy_ev_per_atom": 0.026, "bulk_modulus_gpa": 19.735, "shear_modulus_gpa": 9.108, "failures": [], "structure_from_the_learned_potential": {"cubic_cell_side_angstrom": 14.931, "positions_angstrom": {"Ge": [[6.378, 10.046, 11.241], [6.958, 13.04, 6.432], [2.48, 10.088, 10.603], [8.187, 8.251, 2.022], [3.079, 12.8, 3.909], [11.418, 1.566, 12.88], [13.466, 4.828, 11.634], [7.538, 0.501, 14.396], [13.718, 9.579, 8.528], [14.781, 2.252, 5.5], [1.326, 13.896, 9.691], [4.867, 7.203, 2.733], [10.006, 4.631, 6.018], [14.301, 13.773, 4.379]], "Sb": [[3.775, 10.141, 8.223], [13.866, 11.656, 1.344], [0.229, 6.955, 3.263], [10.379, 8.473, 6.296], [7.137, 12.588, 10.854], [2.53, 7.485, 7.951], [0.482, 2.793, 12.635], [4.658, 1.292, 9.741], [12.641, 8.295, 0.059], [13.79, 5.709, 6.666], [9.934, 5.155, 12.955], [1.653, 7.283, 14.597], [4.108, 2.878, 13.574], [3.637, 12.748, 12.88], [5.841, 13.426, 2.422], [9.068, 11.563, 0.62], [10.78, 0.883, 6.016], [9.925, 8.958, 10.281], [7.653, 4.056, 9.75], [13.91, 1.376, 1.553], [10.769, 12.261, 7.831], [5.751, 4.585, 6.331], [9.494, 4.547, 2.28], [5.654, 3.074, 2.456]], "Te": [[1.003, 11.968, 11.675], [12.047, 7.348, 8.36], [0.831, 8.099, 10.465], [11.407, 6.374, 4.502], [7.086, 1.217, 7.887], [0.686, 11.558, 4.066], [2.547, 4.785, 12.08], [11.858, 3.442, 7.381], [11.365, 3.276, 10.826], [8.526, 10.551, 8.257], [6.381, 2.055, 11.943], [13.056, 8.877, 2.912], [4.047, 10.411, 4.757], [14.565, 2.256, 9.388], [8.636, 2.827, 4.708], [5.935, 0.029, 4.783], [1.802, 1.294, 7.89], [12.329, 10.572, 6.109], [9.752, 10.11, 3.02], [1.165, 2.943, 0.498], [2.882, 12.053, 0.671], [13.505, 14.342, 9.966], [3.359, 13.721, 6.439], [3.742, 2.746, 5.229], [4.905, 4.467, 9.076], [11.73, 2.886, 0.146], [0.082, 5.115, 9.3], [0.094, 9.572, 13.952], [8.637, 14.172, 1.849], [0.717, 13.679, 0.232], [12.275, 13.588, 2.767], [13.295, 14.359, 6.739], [4.556, 7.044, 5.703], [3.917, 5.042, 1.443], [8.426, 6.004, 7.593], [9.468, 13.182, 5.368], [6.718, 11.0, 4.542], [4.587, 13.22, 9.846], [6.547, 12.865, 13.644], [7.64, 6.162, 11.645], [12.064, 10.781, 10.481], [1.106, 0.662, 3.658], [13.58, 0.067, 12.756], [14.236, 5.862, 0.451], [0.493, 8.263, 6.118], [9.66, 0.489, 8.706], [4.174, 9.824, 12.713], [6.072, 9.088, 0.876], [2.665, 0.819, 12.165], [9.853, 6.913, 0.449], [9.572, 14.738, 12.665], [7.6, 6.283, 3.647], [12.81, 2.913, 3.664], [8.473, 9.499, 12.711], [2.353, 8.539, 2.229], [1.3, 12.115, 7.661], [11.647, 11.506, 14.329], [7.729, 3.415, 0.38], [1.513, 4.407, 5.018], [4.515, 0.79, 1.173], [5.883, 8.356, 9.346], [11.95, 7.054, 12.12]]}}, "structure_relaxed_by_dft": {"cubic_cell_side_angstrom": 15.047, "positions_angstrom": {"Ge": [[6.471, 10.038, 11.409], [6.98, 13.088, 6.498], [2.5, 10.087, 10.765], [8.274, 8.22, 2.047], [3.091, 12.876, 4.028], [11.544, 1.537, 13.049], [13.504, 4.774, 11.757], [7.575, 0.376, 14.591], [13.733, 9.606, 8.625], [14.98, 2.396, 5.466], [1.091, 14.022, 9.569], [4.777, 7.417, 2.653], [10.116, 4.623, 6.106], [14.421, 13.99, 4.416]], "Sb": [[3.764, 10.122, 8.344], [13.95, 11.987, 1.422], [0.291, 6.902, 2.591], [10.421, 8.519, 6.277], [7.411, 12.529, 11.078], [2.609, 7.444, 7.985], [0.53, 2.804, 12.789], [4.901, 1.109, 9.815], [12.605, 8.672, 14.921], [13.934, 5.881, 6.743], [9.958, 5.113, 13.098], [1.505, 7.781, 13.946], [4.193, 2.872, 13.656], [3.802, 12.982, 12.963], [5.696, 13.597, 2.564], [9.088, 11.595, 0.789], [10.864, 0.809, 6.052], [9.919, 8.91, 10.415], [7.814, 4.01, 9.864], [14.123, 1.499, 1.583], [10.816, 12.294, 7.954], [5.806, 4.613, 6.511], [9.605, 4.56, 2.383], [5.697, 3.158, 2.512]], "Te": [[1.144, 12.214, 11.647], [12.051, 7.379, 8.417], [0.856, 8.087, 10.887], [11.511, 6.392, 4.582], [7.223, 1.285, 7.922], [0.64, 11.716, 4.104], [2.621, 4.778, 12.207], [11.984, 3.378, 7.385], [11.376, 3.236, 10.975], [8.59, 10.564, 8.355], [6.49, 1.952, 12.034], [13.303, 8.846, 2.742], [3.982, 10.455, 4.765], [14.58, 2.276, 9.455], [8.697, 2.856, 4.769], [5.997, 0.089, 4.921], [1.802, 1.218, 8.005], [12.464, 10.546, 6.231], [9.818, 10.079, 3.132], [1.209, 3.132, 0.496], [2.909, 12.283, 0.571], [13.445, 14.367, 10.039], [3.409, 13.856, 6.559], [3.636, 2.832, 5.475], [5.028, 4.383, 9.229], [11.882, 2.98, 0.125], [0.007, 5.099, 9.449], [14.968, 10.168, 14.052], [8.613, 14.206, 1.905], [0.729, 13.954, 0.257], [12.368, 13.963, 2.845], [13.429, 14.548, 6.797], [4.595, 7.083, 5.913], [4.052, 5.146, 1.355], [8.501, 5.98, 7.7], [9.544, 13.136, 5.435], [6.658, 11.119, 4.588], [4.965, 13.17, 9.878], [6.656, 12.835, 13.837], [7.698, 6.128, 11.761], [12.005, 10.793, 10.586], [1.167, 0.712, 3.654], [13.655, 15.026, 12.825], [14.356, 6.207, 14.966], [0.54, 8.319, 6.261], [9.717, 0.328, 8.751], [4.237, 9.973, 12.861], [6.17, 9.116, 0.872], [2.725, 0.836, 12.262], [9.971, 6.918, 0.464], [9.649, 14.841, 12.854], [7.646, 6.252, 3.669], [13.039, 3.086, 3.662], [8.533, 9.402, 12.908], [2.396, 8.643, 1.796], [1.267, 12.217, 7.629], [11.642, 11.768, 14.582], [7.848, 3.265, 0.558], [1.554, 4.552, 5.042], [4.486, 0.871, 1.265], [5.919, 8.421, 9.462], [11.963, 6.997, 12.154]]}}, "run_times": ["melt and quench on a learned NEP in LAMMPS, and an anneal on PET-MAD-S 1.6, 6 runs (100 atoms): 1,025 to 1,395 s each on 4 vCPUs (AMD EPYC).", "r²SCAN+rVV10 relaxation in VASP, 6 runs (100 atoms): 603 to 2,245 s each on 16 vCPUs (AMD EPYC, Intel Xeon).", "r²SCAN response to a field in VASP, with no result, 3 runs: 82 to 120 s each on 16 vCPUs (AMD EPYC).", "r²SCAN+rVV10 elastic constants in VASP, 6 runs (100 atoms): 770 to 1,398 s each on 16 vCPUs (AMD EPYC).", "HSE06 levels in VASP, 4 runs (100 atoms): 154 to 294 s each on 16 vCPUs (AMD EPYC, Intel Xeon).", "r²SCAN optical spectrum in VASP, 4 runs (100 atoms): 485 to 834 s each on 16 vCPUs (AMD EPYC, Intel Xeon).", "r²SCAN response to a field in VASP (100 atoms): 6,684 s on 16 vCPUs (AMD EPYC)."]}